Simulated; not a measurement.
{"formula": "NbFeSb", "space_group": "F-43m", "property": "the elastic constants, and the bulk, shear and Young's moduli, in a hybrid", "method": {"name": "small strains in a hybrid, starting from the crystal as relaxed in HSEsol", "program": "dft", "run_in": "HSEsol", "as_run": ["The DFT code strained the relaxed crystal in HSEsol. Its stresses are corrected for a coarse k-mesh by runs of r²SCAN."], "in_general": "The crystal is strained slightly along each independent direction, in the hybrid that relaxed it and its own magnetic order. Each cell's atoms are relaxed on a coarse k-mesh, and r²SCAN's change of stress on a fine one corrects for that, except in a magnetic or correlated insulator, or where a strain nearly closes r²SCAN's gap. The moduli are Hill's means at 0 K. The DFT code relaxes the crystal and each strained cell's atoms, and gives the stresses. Our own scripts combine them and fit the constants."}, "notes": ["The DFT code strained the relaxed crystal in HSEsol. Its stresses are corrected for a coarse k-mesh by runs of r²SCAN."], "values": {"bulk_modulus_in_GPa": 204, "shear_modulus_in_GPa": 98, "Young's_modulus_in_GPa": 254}, "structure": {"cell": {"a": 5.838}, "sites": [["Nb", "4a", 0, 0, 0], ["Fe", "4c", 0.25, 0.25, 0.25], ["Sb", "4b", 0.5, 0.5, 0.5]], "relaxed_in": "HSEsol", "starting_structure": "a calculated one from the Materials Project"}, "notes_on_the_results": {"notes": ["Elastic constants in GPa (atoms relaxed under strains of about 1%): C₁₁ = 390, C₁₂ = 111, C₄₄ = 77.2.", "A polycrystal, by Hill's mean: bulk modulus 204 GPa, shear modulus 98.1 GPa, Young's modulus 254 GPa, Poisson's ratio 0.29.", "Held at HSEsol's lattice and not its own, and with its atoms relaxed, r²SCAN gives a bulk modulus of 217 GPa and a shear modulus of 101 GPa."]}, "run_times": {"this_calculation": ["r²SCAN relaxation in a fixed cell for the elastic constants, 3 runs (3 atoms, 1,024 k-points): from 4 s (1 step) to 23 s (3 steps) on 4 vCPUs, summing to 40 s.", "HSEsol relaxation in a fixed cell for the elastic constants, 2 runs (3 atoms, 6×6×6 k-mesh, 4 steps): 55 to 78 s each on 16 vCPUs.", "r²SCAN single point for the elastic constants, 4 runs (3 atoms): from 4 s (6×6×6 k-mesh) to 7 s (1,024 k-points) on 4 vCPUs (AMD EPYC), summing to 22 s.", "Together these used 40 vCPU-minutes."]}}